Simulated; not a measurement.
{"formula": "CaAu2P", "space_group": "Cm", "property": "Bader charges", "method": {"name": "r²SCAN, with Bader's analysis of the density", "program": "our DFT code", "known_error": "In our tests on over 100 crystals, our DFT code's and VASP's mean charges of an element differed by 0.01 e in the median, and by about 0.3 e at most, in perchlorates, where our DFT code's match a calculation with all the electrons."}, "notes": ["A Bader charge is not an oxidation state: in a salt it's usually smaller, and in an alloy it also counts how the atoms share the space.", "Our own script averages the atoms' charges, and gives any maximum of the density on a bond between two like atoms of a non-metal or metalloid to those atoms.", "Electrons between the atoms, as in an electride, count as an atom's unless the density has a maximum there.", "The values leave out spin–orbit coupling."], "structure": {"cell": {"a": 10.058, "b": 4.32, "c": 4.322, "beta": 112.16}, "sites": [["Ca", "2a", 0, 0, 0], ["Au", "2a", 0.3526, 0, 0.3669], ["Au", "2a", 0.6464, 0, 0.6579], ["P", "2a", 0.7501, 0, 0.247]], "relaxed_in": "r²SCAN", "starting_structure": "a calculated one from the Alexandria database"}, "values": {"mean_charges_e": {"Ca": 1.49, "Au": -0.59, "P": -0.32}, "mean_basin_volumes_Å3": {"Ca": 14.3, "Au": 27.4, "P": 17.9}}, "ground_state": {"method": "r²SCAN", "program": "our DFT code", "energy_above_hull_meV_per_atom": 83, "magnetic_order": "none"}, "run_times": {"this_property": ["Our DFT code, r²SCAN single point with Bader charges (4 atoms, 2,592 k-points): 35 s on 16 vCPUs (AMD EPYC)."]}}